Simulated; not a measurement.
{"formula": "C15H19ClN2Pd", "space_group": "P-1", "property": "electric field gradients and quadrupole couplings", "method": {"name": "r²SCAN+rVV10", "program": "dft", "known_error": "In our tests on 74 crystals, 83 quadrupole couplings of various elements lay typically 10% from the measured ones, and within 25% four times in five, though small ones can be far off."}, "notes": ["The gradients are for atoms at rest. Vzz is the tensor's principal value of largest size. A coupling is the size of eQVzz/h, for the isotope's tabulated quadrupole moment Q (Stone, IAEA, INDC(NDS)-0833, 2021). A site's number counts its element's sites in the structure's order.", "Our tests had no ²H, and no ¹⁴N in a molecule. Where water or a CH₃, NH₃ or NH₄ group turns, a measured coupling is an average, and can be far smaller.", "The remaining notes are on the crystal's structure and ground state.", "In a crystal of molecules, the gap in r²SCAN+rVV10 was typically 35 to 45% narrower than by G₀W₀ in our tests."], "caution": "Some of these results are doubtful; see the notes after them.", "values": {"sites": {"N1": {"Vzz_1e21_V_per_m2": -6.54, "asymmetry": 0.14, "isotope": "14N", "quadrupole_coupling_size_MHz": 3.23, "highest_NQR_line_MHz": 2.54}, "N2": {"Vzz_1e21_V_per_m2": -6.15, "asymmetry": 0.46, "isotope": "14N", "quadrupole_coupling_size_MHz": 3.04, "highest_NQR_line_MHz": 2.63}, "H1": {"Vzz_1e21_V_per_m2": 2.82, "asymmetry": 0.04, "isotope": "2H", "quadrupole_coupling_size_MHz": 0.195, "highest_NQR_line_MHz": 0.148}, "H2": {"Vzz_1e21_V_per_m2": 2.66, "asymmetry": 0.04, "isotope": "2H", "quadrupole_coupling_size_MHz": 0.184, "highest_NQR_line_MHz": 0.14}, "H3": {"Vzz_1e21_V_per_m2": 2.86, "asymmetry": 0.03, "isotope": "2H", "quadrupole_coupling_size_MHz": 0.197, "highest_NQR_line_MHz": 0.149}, "H4": {"Vzz_1e21_V_per_m2": 2.91, "asymmetry": 0.03, "isotope": "2H", "quadrupole_coupling_size_MHz": 0.201, "highest_NQR_line_MHz": 0.153}, "H5": {"Vzz_1e21_V_per_m2": 2.85, "asymmetry": 0.06, "isotope": "2H", "quadrupole_coupling_size_MHz": 0.197, "highest_NQR_line_MHz": 0.15}, "H6": {"Vzz_1e21_V_per_m2": 2.77, "asymmetry": 0.03, "isotope": "2H", "quadrupole_coupling_size_MHz": 0.192, "highest_NQR_line_MHz": 0.145}, "H7": {"Vzz_1e21_V_per_m2": 2.71, "asymmetry": 0.04, "isotope": "2H", "quadrupole_coupling_size_MHz": 0.188, "highest_NQR_line_MHz": 0.142}, "H8": {"Vzz_1e21_V_per_m2": 2.88, "asymmetry": 0.01, "isotope": "2H", "quadrupole_coupling_size_MHz": 0.199, "highest_NQR_line_MHz": 0.15}, "H9": {"Vzz_1e21_V_per_m2": 2.7, "asymmetry": 0.08, "isotope": "2H", "quadrupole_coupling_size_MHz": 0.187, "highest_NQR_line_MHz": 0.144}, "H10": {"Vzz_1e21_V_per_m2": 3.11, "asymmetry": 0.11, "isotope": "2H", "quadrupole_coupling_size_MHz": 0.215, "highest_NQR_line_MHz": 0.167}, "H11": {"Vzz_1e21_V_per_m2": 2.65, "asymmetry": 0.09, "isotope": "2H", "quadrupole_coupling_size_MHz": 0.183, "highest_NQR_line_MHz": 0.141}, "H12": {"Vzz_1e21_V_per_m2": 2.86, "asymmetry": 0.07, "isotope": "2H", "quadrupole_coupling_size_MHz": 0.198, "highest_NQR_line_MHz": 0.152}, "H13": {"Vzz_1e21_V_per_m2": 2.86, "asymmetry": 0.08, "isotope": "2H", "quadrupole_coupling_size_MHz": 0.198, "highest_NQR_line_MHz": 0.152}, "H14": {"Vzz_1e21_V_per_m2": 2.76, "asymmetry": 0.03, "isotope": "2H", "quadrupole_coupling_size_MHz": 0.19, "highest_NQR_line_MHz": 0.144}, "H15": {"Vzz_1e21_V_per_m2": 2.77, "asymmetry": 0.05, "isotope": "2H", "quadrupole_coupling_size_MHz": 0.191, "highest_NQR_line_MHz": 0.146}, "H16": {"Vzz_1e21_V_per_m2": 2.85, "asymmetry": 0.05, "isotope": "2H", "quadrupole_coupling_size_MHz": 0.197, "highest_NQR_line_MHz": 0.15}, "H17": {"Vzz_1e21_V_per_m2": 2.8, "asymmetry": 0.04, "isotope": "2H", "quadrupole_coupling_size_MHz": 0.194, "highest_NQR_line_MHz": 0.147}, "H18": {"Vzz_1e21_V_per_m2": 2.89, "asymmetry": 0.06, "isotope": "2H", "quadrupole_coupling_size_MHz": 0.199, "highest_NQR_line_MHz": 0.153}, "H19": {"Vzz_1e21_V_per_m2": 2.76, "asymmetry": 0.03, "isotope": "2H", "quadrupole_coupling_size_MHz": 0.191, "highest_NQR_line_MHz": 0.145}, "Pd": {"Vzz_1e21_V_per_m2": null}, "C1": {"Vzz_1e21_V_per_m2": 2.72, "asymmetry": 0.12}, "C2": {"Vzz_1e21_V_per_m2": 2.56, "asymmetry": 0.84}, "C3": {"Vzz_1e21_V_per_m2": 0.75, "asymmetry": 0.98}, "C4": {"Vzz_1e21_V_per_m2": -0.41, "asymmetry": 0.98}, "C5": {"Vzz_1e21_V_per_m2": 3.9, "asymmetry": 0.03}, "C6": {"Vzz_1e21_V_per_m2": 3.0, "asymmetry": 0.31}, "C7": {"Vzz_1e21_V_per_m2": 2.49, "asymmetry": 0.39}, "C8": {"Vzz_1e21_V_per_m2": 3.07, "asymmetry": 0.9}, "C9": {"Vzz_1e21_V_per_m2": 3.01, "asymmetry": 0.05}, "C10": {"Vzz_1e21_V_per_m2": -2.62, "asymmetry": 0.46}, "C11": {"Vzz_1e21_V_per_m2": 2.68, "asymmetry": 0.23}, "C12": {"Vzz_1e21_V_per_m2": 2.59, "asymmetry": 0.26}, "C13": {"Vzz_1e21_V_per_m2": 0.69, "asymmetry": 0.78}, "C14": {"Vzz_1e21_V_per_m2": 2.48, "asymmetry": 0.4}, "C15": {"Vzz_1e21_V_per_m2": 2.9, "asymmetry": 0.14}, "Cl": {"Vzz_1e21_V_per_m2": 14.2, "asymmetry": 0.18, "Vzz_axis": "towards a neighbouring Pd", "isotope": "35Cl", "quadrupole_coupling_size_MHz": 28.0, "highest_NQR_line_MHz": 14.1}}}, "structure": {"cell": {"a": 8.238, "b": 9.527, "c": 10.739, "alpha": 113.25, "beta": 104.7, "gamma": 99}, "sites": [["N", "2i", 0.0952, 0.2578, 0.3605], ["N", "2i", 0.2313, 0.7301, 0.7743], ["H", "2i", 0.0429, 0.7835, 0.0865], ["H", "2i", 0.0025, 0.7476, 0.9047], ["H", "2i", 0.0377, 0.3723, 0.786], ["H", "2i", 0.0484, 0.2776, 0.6088], ["H", "2i", 0.116, 0.1098, 0.7077], ["H", "2i", 0.1137, 0.9414, 0.0489], ["H", "2i", 0.1859, 0.9019, 0.4239], ["H", "2i", 0.2317, 0.4351, 0.7531], ["H", "2i", 0.24, 0.9696, 0.8941], ["H", "2i", 0.2882, 0.6865, 0.6982], ["H", "2i", 0.3146, 0.9363, 0.7493], ["H", "2i", 0.2965, 0.3409, 0.9482], ["H", "2i", 0.3118, 0.789, 0.2341], ["H", "2i", 0.4182, 0.2375, 0.2296], ["H", "2i", 0.358, 0.3748, 0.4686], ["H", "2i", 0.4317, 0.1492, 0.508], ["H", "2i", 0.31, 0.3596, 0.1724], ["H", "2i", 0.411, 0.283, 0.7466], ["H", "2i", 0.4772, 0.5586, 0.7001], ["Pd", "2i", 0.0125, 0.4477, 0.3353], ["C", "2i", -0.0071, -0.005, 0.3321], ["C", "2i", 0.0357, 0.8763, 0.6914], ["C", "2i", 0.0978, 0.8139, 1.015], ["C", "2i", 0.089, 0.39, 0.7068], ["C", "2i", 0.1613, 0.0019, 0.4053], ["C", "2i", 0.2133, 0.8862, 0.7816], ["C", "2i", 0.2687, 0.7751, 0.0237], ["C", "2i", 0.2579, 0.2643, 0.4307], ["C", "2i", 0.297, 0.1382, 0.4532], ["C", "2i", 0.3343, 0.7395, 0.9097], ["C", "2i", 0.3641, 0.7674, 0.1473], ["C", "2i", 0.4164, 0.3059, 0.9548], ["C", "2i", 0.4358, 0.3358, 0.201], ["C", "2i", 0.4933, 0.701, 0.9201], ["C", "2i", 0.4805, 0.2737, 0.8419], ["Cl", "2i", 0.2816, 0.6434, 0.4616]], "relaxed_in": "r²SCAN+rVV10", "starting_structure": "a measured one from the Crystallography Open Database"}, "ground_state": {"method": "r²SCAN+rVV10", "program": "dft", "energy_above_hull_meV_per_atom": 165, "magnetic_order": "none"}, "notes_on_the_results": {"notes": ["In 10²¹ V/m², Vzz comes out as +5.37 (asymmetry 0.47) at Pd. That isn't given as a value, since it's what is left of large parts that cancel, on which our codes have disagreed.", "By Löwdin's projections, Cl's p orbital along the axis of Vzz holds 1.70 electrons, and the two across it 1.94 each on average. These counts move charge from anions to cations, so they compare only between sites with like neighbours, and to about 0.03 electron. In our tests such counts followed large changes of a gradient, but not always those of about 10%.", "Where the asymmetry is near 1, Vzz's sign and axis say little.", "The remaining notes are on the crystal's structure and ground state.", "Its volume ends 7% smaller than in the measured structure from which it began. The calculation leaves out thermal and zero-point expansion."]}, "run_times": {"this_property": ["r²SCAN+rVV10 single point with electric field gradients (76 atoms, 72 k-points): 48 s on 16 vCPUs (Intel Xeon).", "r²SCAN+rVV10 single point (76 atoms, 72 k-points): 56 s on 16 vCPUs (Intel Xeon).", "Together these used 28 vCPU-minutes."]}}